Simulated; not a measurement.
{"formula": "Ca3Ni3Ge", "space_group": "Cmcm", "property": "orbital make-up of the electronic states", "method": {"name": "r²SCAN, with Löwdin's projections of the states", "program": "our DFT code", "known_error": "In our tests on 61 crystals, our DFT code and VASP agreed within 0.05 eV on a centre and 1 point on a share nine times in ten, but another choice of orbitals often changes a share by 10 to 60% of itself, and typically moves a centre by 0.1 eV, or by 0.3 for an early metal's d and 0.7 for a metal's p."}, "notes": ["Our DFT code projects the states on free atoms' orbitals, made orthogonal by Löwdin's method, and our own script averages over energy, so counts and shares are approximate.", "A shell's centre is the mean energy of the middle 80% of its filled states, over all its element's atoms, and its marks are the means around their 10% and 90% points. Its count includes its share of the bonds, so a formally empty shell has one too.", "Energies are from the Fermi level, and states are counted down to −12 eV, or −17 for Ge 4s and Ge 4p. A shell may have gaps between its marks, so its centre is a mean and needn't be a level. Weight in a distant band can pull a mark far out, and the centre too.", "Densities of states are of both spins, and are converged to about 5%, except beside narrow peaks and in dips. Those at the Fermi level are averaged over about 0.1 eV, so beside a steep edge they take in its tail.", "The rest of the states lies in shells that aren't named, such as most elements' outer s, or in no orbital, as between the atoms. Most metals' empty p shells aren't projected on, so their neighbours' counts and shares take in part of that weight.", "The empty d shell of Ca is projected on for the shares, and not for the counts.", "The d shell of Ca is wide enough to take in part of the neighbours' states, so its weight at the Fermi level can be too high."], "values": {"filled_shells": {"Ni 3d": {"electrons_per_atom": 9.0, "centre_eV": -1.7, "lower_mark_eV": -2.7, "upper_mark_eV": -0.8}, "Ge 4s": {"electrons_per_atom": 1.7, "centre_eV": -8.92, "lower_mark_eV": -9.8, "upper_mark_eV": -3.7}, "Ge 4p": {"electrons_per_atom": 3.6, "centre_eV": -3.09, "lower_mark_eV": -5.0, "upper_mark_eV": -0.7}}, "states_at_the_fermi_level_per_eV_per_atom": 0.73, "mean_states_per_eV_per_atom_in_ranges_from_the_fermi_level": {"−1.5 to 0 eV": 1.16, "−0.3 to 0 eV": 0.61, "0 to 0.3 eV": 0.71, "0 to 1.5 eV": 0.6}, "shares_at_the_fermi_level_percent": {"Ni 3d": 44, "Ca 3d": 22, "Ge 4p": 15, "Ge 4s": 1, "the rest": 19}, "states_at_the_fermi_level_per_eV_per_atom_of_its_element": {"Ca 3d": 0.38, "Ni 3d": 0.74, "Ge 4s": 0.052, "Ge 4p": 0.75}}, "structure": {"cell": {"a": 4.058, "b": 10.461, "c": 12.955}, "sites": [["Ca", "4c", 0, 0.0114, 0.25], ["Ca", "8f", 0, 0.2742, 0.6053], ["Ni", "4c", 0, 0.3298, 0.25], ["Ni", "8f", 0, 0.4355, 0.0853], ["Ge", "4a", 0, 0, 0]], "relaxed_in": "r²SCAN", "starting_structure": "a calculated one from the Alexandria database"}, "ground_state": {"method": "r²SCAN", "program": "our DFT code", "energy_above_hull_meV_per_atom": 93, "magnetic_order": "none"}, "notes_on_the_results": {"notes": ["Within 1.5 eV of the Fermi level the density of states, per eV and atom and averaged over about 0.1 eV, is highest (2.54) at the lower end of that range. Within 1.5 eV of the Fermi level it is lowest (0.44) at +0.95 eV."]}, "run_times": {"this_property": ["Our DFT code, r²SCAN single point with density of states, 2 runs (14 atoms, 243 k-points, 1,445-point k-mesh for the density of states): 70 to 81 s each on 16 vCPUs (Intel Xeon).", "Of these, the runs added for the analysis of the shells (methods run: r²SCAN) used 22 vCPU-minutes.", "Of these, the runs added for the analysis of the Fermi level (methods run: r²SCAN) used 19 vCPU-minutes.", "A calculation may also rest on runs that weren't added for it."]}}